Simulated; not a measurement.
{"formula": "CoCr3P6Te2O24", "space_group": "P1", "property": "effective masses", "method": {"name": "r²SCAN+U without spin–orbit coupling or phonons, as the bare bands' conductivity masses, averaged over each edge's carriers at 300 K", "program": "The DFT code and BoltzTraP2 26.3.1"}, "notes": ["A carrier's mass is the harmonic mean over directions.", "The distance to the next band is the least at one k-point, among the states within 0.1 eV of the edge.", "A density-of-states mass is that of one band with both spins which would hold as many carriers.", "Spin–orbit coupling on its heavy atoms can change the masses markedly.", "The moments are held in their order, which a real crystal may have lost at 300 K. Another order, even of nearly the same energy, can halve or double a heavy mass.", "Values are capped at 50 mₑ. A heavier mass is only rough, and the interpolation's noise can make it far too light.", "These masses can depend strongly on the U, and with the same U two codes differed by a quarter in one of our tests. Real carriers in such a crystal may hop as small polarons, which are left out.", "Coordinates of k are in the reciprocal axes of the conventional cell.", "The remaining notes are on the crystal's structure and ground state.", "In our tests on oxides, the gap in r²SCAN with a U missed measured ones by 0.5 eV on average, and was about as often too wide as too narrow.", "With spin–orbit coupling a gap in r²SCAN+U is usually too narrow, so it needn't be nearer the real one than the gap without.", "r²SCAN+U can choose the wrong magnetic order, or give one to a crystal that really has none.", "With a U, an order of the d orbitals can distort a crystal far more than it really does."], "caution": "Some of these results are doubtful; see the notes after them.", "values": {"electron_mass_mₑ": "over 50", "electron_masses_by_direction_mₑ": {"at 10° from the normal to the bc plane": "over 50", "at 7° from b": "over 50", "at 11° from the normal to the ab plane": "over 50"}, "electron_density_of_states_mass_mₑ": 14, "effective_density_of_conduction_states_at_300_K_per_cm3": 1.3e+21, "conduction_bottom_at": "zone-boundary point k = (0.5, 0, 0)", "distance_to_the_next_conduction_band_of_its_spin_eV": 0.65, "distance_to_the_conduction_bottom_of_the_other_spin_eV": 0.36, "hole_mass_mₑ": 31, "hole_masses_by_direction_mₑ": {"at 5° from [10−1]": 14, "at 15° from [1−11]": "over 50", "at 14° from b": "over 50"}, "hole_density_of_states_mass_mₑ": 10, "effective_density_of_valence_states_at_300_K_per_cm3": 7.9e+20, "valence_top_at": "Γ", "distance_to_the_next_valence_band_of_its_spin_eV": 0.01, "distance_to_the_valence_top_of_the_other_spin_eV": 0.35}, "structure": {"cell": {"a": 8.464, "b": 8.479, "c": 8.695, "alpha": 61.33, "beta": 61.93, "gamma": 60.19}, "sites": [["Co", "1a", 0, 0, 0], ["Cr", "1a", 0.1919, 0.1864, 0.4449], ["Cr", "1a", 0.4892, 0.4775, 0.5472], ["Cr", "1a", 0.7025, 0.684, 0.925], ["P", "1a", 0.0899, 0.7787, 0.7599], ["P", "1a", 0.2989, 0.5774, 0.2546], ["P", "1a", 0.396, 0.0725, 0.7446], ["P", "1a", 0.5767, 0.8731, 0.2458], ["P", "1a", 0.8008, 0.378, 0.7434], ["P", "1a", 0.8624, 0.2955, 0.2571], ["Te", "1a", 0.334, 0.3422, 0.9671], ["Te", "1a", 0.8612, 0.8516, 0.4308], ["O", "1a", 0.0168, 0.288, 0.3045], ["O", "1a", 0.0397, 0.7835, 0.948], ["O", "1a", 0.0883, 0.7421, 0.2496], ["O", "1a", 0.1303, 0.9487, 0.5977], ["O", "1a", 0.2431, 0.0237, 0.9192], ["O", "1a", 0.2857, 0.4049, 0.2496], ["O", "1a", 0.2912, 0.595, 0.7499], ["O", "1a", 0.2996, 0.5555, 0.4375], ["O", "1a", 0.3754, 0.1152, 0.5637], ["O", "1a", 0.3918, 0.265, 0.7474], ["O", "1a", 0.3946, 0.0538, 0.25], ["O", "1a", 0.4502, 0.6422, 0.0865], ["O", "1a", 0.556, 0.7015, 0.414], ["O", "1a", 0.5974, 0.9283, 0.7448], ["O", "1a", 0.6525, 0.3693, 0.6941], ["O", "1a", 0.6533, 0.8427, 0.064], ["O", "1a", 0.6686, 0.3158, 0.4015], ["O", "1a", 0.7316, 0.9222, 0.2598], ["O", "1a", 0.7341, 0.5829, 0.746], ["O", "1a", 0.7989, 0.2322, 0.9331], ["O", "1a", 0.8569, 0.4368, 0.0678], ["O", "1a", 0.9282, 0.0804, 0.2539], ["O", "1a", 0.9494, 0.7272, 0.7448], ["O", "1a", 0.9966, 0.3432, 0.5976]], "relaxed_in": "r²SCAN+U (U = 2.3 eV on Co and 1 eV on Cr)", "starting_structure": "a calculated one from the Materials Project"}, "ground_state": {"method": "r²SCAN+U", "program": "dft", "energy_above_hull_meV_per_atom": 91, "magnetic_order": "ferrimagnetic", "kind_of_order_is_decided_in_this_method": false}, "notes_on_the_results": {"notes": ["Electrons, whose edge lies at the zone-boundary point k = (0.5, 0, 0): 100 mₑ at 10° from the normal to the bc plane, 290 at 7° from b and 420 at 11° from the normal to the ab plane, with a harmonic mean of 190. Their density-of-states mass, that of one band with both spins which would hold as many carriers as all their valleys do, is 14.0 mₑ. At the edge's own wavevector, the next band of its spin lies 0.69 eV higher. Among the states within 0.1 eV of the edge, that vertical distance falls to about 0.65 eV. The other spin's edge lies about 0.36 eV higher.", "Holes, whose edge lies at Γ: 13.6 mₑ at 5° from [10−1], 62 at 15° from [1−11] and 170 at 14° from b, with a harmonic mean of 31.4. Their density-of-states mass, that of one band with both spins which would hold as many carriers as all their valleys do, is 9.95 mₑ. At the edge's own wavevector, the next band of its spin lies 0.15 eV lower. Among the states within 0.1 eV of the edge, that vertical distance falls to about 0.01 eV. The other spin's edge lies about 0.35 eV lower.", "The remaining notes are on the crystal's structure and ground state.", "The crystal's relaxation moved far from the starting structure.", "The crystal's relaxation began in space group R3 with 36 atoms in the primitive cell, and didn't keep that symmetry.", "The magnetic order is undecided, since the lowest states are too close to rank with confidence.", "The ground state's band edges weren't searched for again with spin–orbit coupling, so its gap with that may be too wide."], "on_the_method": {"known_error": "We have no test on magnets or on bands as narrow as its electrons' and holes', whose masses depend strongly on the functional and the U, and whose real carriers often hop as small polarons."}}, "run_times": {"this_property": ["r²SCAN+U single point with band energies, 5 runs (36 atoms, 108 k-points, spin-polarised): from 80 s (bands at 1 k-point) to 7.2 min (bands at 320 k-points) on 16 vCPUs (AMD EPYC), summing to 22 min.", "BoltzTraP2, band interpolation and Boltzmann transport (36 atoms, 8 bands, 128 irreducible k-points): 4 s on 4 vCPUs (AMD EPYC).", "Together these used 5.7 vCPU-hours."]}}